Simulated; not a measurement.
{"formula": "Ca2VO4", "space_group": "Pbam", "property": "quasiparticle band gap", "method": {"name": "G₀W₀ from r²SCAN, without phonons or spin–orbit coupling, but for the values that name the coupling", "program": "VASP 6.6.1", "known_error": "In our tests on 16 magnetic insulators of 3d metals, G₀W₀ from r²SCAN missed the measured gap, mostly an optical one, by 0.35 eV on average and by 1.1 at worst, and was usually too narrow. Our tests of G₀W₀ on magnets broadened the response by 0.4 eV, and not by 0.1 as here, and didn't use VASP's spectral method."}, "notes": ["The d orbitals of V are filled as in the ground state, but neither r²SCAN nor G₀W₀ has a U.", "The least direct gap is taken within one spin.", "VASP gives the quasiparticle levels, in the ground state's magnetic order, and our own scripts extrapolate them in k-points and basis and interpolate them between k-points.", "Coordinates of k are in the reciprocal axes of the conventional cell.", "The remaining notes are on the crystal's structure and ground state.", "r²SCAN+U can choose the wrong magnetic order, or give one to a crystal that really has none.", "A U can give moments to a compound with one d electron that really has none, as it does the metal SrVO₃, and VO₂, whose ions really pair."], "caution": "The crystal's structure or ground state is in some doubt; see the notes after the results.", "structure": {"cell": {"a": 5.657, "b": 9.229, "c": 3.188}, "sites": [["Ca", "4g", 0.0807, 0.3203, 0], ["V", "2b", 0, 0, 0.5], ["O", "4g", 0.2173, 0.0499, 0], ["O", "4h", 0.1223, 0.8149, 0.5]], "relaxed_in": "r²SCAN+U (U = 1 eV on V)", "starting_structure": "a calculated one from the Open Quantum Materials Database"}, "values": {"band_gap_eV": 2.46, "gap_type": "indirect", "valence_top_at": "near k = (0.44, 0.17, 0.24)", "conduction_bottom_at": "zone-boundary point k = (0, 0, 0.5)", "least_direct_gap_eV": 2.57, "least_direct_gap_at": "near k = (0.44, 0.01, 0.24)", "numerical_error_eV": 0.08, "band_gap_with_spin_orbit_eV": 2.46, "band_gap_in_r²SCAN_eV": 1.05, "distance_between_the_two_spins'_valence_tops_eV": 1.92, "distance_between_the_two_spins'_conduction_bottoms_eV": 0.51, "quasiparticle_weight_at_valence_top": 0.7, "quasiparticle_weight_at_conduction_bottom": 0.71}, "ground_state": {"method": "r²SCAN+U", "program": "our DFT code", "energy_above_hull_meV_per_atom": 24, "band_gap_eV": 1.58, "magnetic_order": "ferromagnetic", "kind_of_order_is_decided_in_this_method": false}, "notes_on_the_results": {"notes": ["Both edges belong to the majority spin.", "The valence top of the majority spin lies 1.92 eV above the other spin's, and the conduction bottom of the majority spin lies 0.51 eV below the other spin's. The two bottoms lie 0.67 eV apart in r²SCAN+U and 0.62 eV apart in r²SCAN.", "By their charge within the atoms' spheres, at the nearest k-points that were calculated, the states at the top are 68% V d and 20% O p, and those at the bottom 70% V d and 13% O p. Those at the other spin's bottom are 70% V d and 11% O p. In these runs r²SCAN's own gap is 1.05 eV. The electrons' permittivity ε∞, in the RPA on r²SCAN's orbitals, is 4.3 on the finest mesh, and 4.7 on the one before. The quasiparticles' weights Z are 0.70 at the top and 0.71 at the bottom.", "Convergence: meshes of 4 and 16 k-points, with the screening and the empty bands cut off at 100 eV, put the two edge states 2.46 eV apart. Extrapolating the mesh changes that by +0.01 eV, and extrapolating the basis by −0.01 eV. These steps are numerical, and only their sum is G₀W₀'s gap. The basis's effect was found on a coarse mesh, with cutoffs of up to 340 eV, and carried to these states by a fit on their orbitals. The gap's numerical error is about ±0.08 eV, mostly from the basis. The error of the conduction bottoms' distance is about ±0.08 eV.", "With spin–orbit coupling and the spins along c, the gap is 2.46 eV and the two spins' conduction bottoms lie 0.51 eV apart. The shifts are those of like states in self-consistent r²SCAN+U, at the edges' k-points and others near them in energy. That run has a U of 4 eV, starts from the collinear filling of the d orbitals, and tries no other.", "The main G₀W₀ runs broaden the response by 0.1 eV, on 512 frequencies, and find the self-energy by VASP's spectral method, with their GW step on an unpatched build. Those for the basis's effect, of which only the differences are used, broaden it by 0.4 eV, on 128, with the same method and build. The numerical error has no term for either broadening, which can leave the gap too wide where the starting gap is narrow.", "The remaining notes are on the crystal's structure and ground state.", "Another structure of this formula, one built by analogy with a form of Ca₂MnO₄, in space group I4_1/acd, lies 12 meV per atom below the crystal.", "The magnetic order is undecided, since the lowest states are too close to rank with confidence."]}, "run_times": {"this_property": ["Our DFT code, r²SCAN+U single point with band energies (14 atoms, 240 k-points, bands at 2 k-points, spin-polarised): 22 s on 4 vCPUs (AMD EPYC 9R45)."]}}